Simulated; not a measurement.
{"formula": "BaCu2CoSe4", "space_group": "Ama2", "property": "band gap", "method": {"name": "HSE06, without phonons or spin–orbit coupling", "program": "dft", "known_error": "In our tests HSE06 and r²SCAN disagreed on which magnets are half-metals, as on Co₂MnSi and Co₂FeSi, and we have no test of one spin's gap against measurement."}, "notes": ["HSE06 exaggerates a metal's splitting of the spins, and can make a half-metal of one that really has no such gap, or no moments.", "The calculation keeps the crystal's symmetry, so it could miss a gap that needs orbitals or charges to order, or atoms to pair.", "The remaining notes are on the crystal's structure and ground state.", "Without a U, r²SCAN can turn an insulating sulfide or selenide with moments into a metal, as r²SCAN did GaV₄S₈ in our tests, though most such metals had no gap in HSE06 either.", "r²SCAN can give a metal moments that are too large, or that the real one lacks, and can choose the wrong order."], "values": {"band_gap_eV": 0.0, "gap_of_one_spin_eV": 2.55}, "structure": {"cell": {"a": 10.532, "b": 11.459, "c": 6.505}, "sites": [["Ba", "4a", 0, 0, 0], ["Cu", "8c", 0.125, 0.2178, 0.4084], ["Co", "4b", 0.25, 0.3627, 0.9083], ["Se", "4b", 0.25, 0.0558, 0.294], ["Se", "4b", 0.25, 0.3773, 0.2643], ["Se", "8c", 0.0818, 0.2563, 0.7667]], "relaxed_in": "r²SCAN", "starting_structure": "a calculated one from the Open Quantum Materials Database"}, "ground_state": {"method": "r²SCAN", "program": "dft", "energy_above_hull_meV_per_atom": 69, "band_gap_eV": 0.0, "magnetic_order": "ferromagnetic"}, "notes_on_the_results": {"notes": ["It is a half-metal in HSE06: the minority spin has a gap of 2.55 eV, with the Fermi level about 0.3 eV above the gap's lower edge.", "In r²SCAN it isn't a half-metal."]}, "run_times": {"this_property": ["HSE06 single point with band energies, 2 runs (16 atoms, 48 k-points, bands at 10 k-points, spin-polarised): 2.2 to 2.7 min each on 32 vCPUs (AMD EPYC).", "PBEsol+U single point, 2 runs (16 atoms, 12 k-points, spin-polarised): 16 to 24 s each on 4 vCPUs (AMD EPYC).", "PBEsol+U search for the lowest filling of the orbitals (16 atoms, 12 k-points, spin-polarised, light settings): 1.7 min on 4 vCPUs (AMD EPYC).", "Together these used 2.8 vCPU-hours."]}}